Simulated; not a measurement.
{"formula": "PbTe", "space_group": "Fm-3m", "property": "sound speeds, the Debye temperature, and rough estimates of the thermal conductivity", "method": {"name": "Christoffel's equation for sound, starting from the crystal as relaxed in PBEsol", "program": "dft", "run_in": "PBEsol", "by_quantity": ["Debye temperature, longitudinal speed of sound, transverse speed of sound: PBEsol, from the elastic constants"], "in_general": "The elastic constants, from strained cells in the ground state's own method, give the speeds and the Debye temperature. Cahill's model gives the conductivity of a glass, and Slack's formula a rough one for the crystal, with no scattering calculated and the anharmonicity guessed from Poisson's ratio. In our test on 51 measured crystals, with r²SCAN's elastic constants, Slack's was typically off by a factor of 2.6, either way. The ground state's own program gives the stresses. Our own scripts fit the elastic constants to them, and apply the published formulas."}, "values": {"longitudinal_sound_speed_of_a_polycrystal_in_km/s": 3.13, "shear_sound_speed_of_a_polycrystal_in_km/s": 1.81, "Debye_mean_of_the_sound_speeds_in_km/s": 1.9, "highest_sound_speed_in_any_direction_in_km/s": 3.89, "lowest_sound_speed_in_any_direction_in_km/s": 1.34, "acoustic_impedance_of_a_polycrystal_in_MRayl": 26.0, "Debye_temperature_from_the_elastic_constants_in_K": 175, "least_lattice_thermal_conductivity_at_300_K_by_Cahill's_model_in_W/(m_K)": 0.35, "lattice_thermal_conductivity_at_300_K_by_Slack's_formula_in_W/(m_K)": 8.9}, "structure": {"cell": {"a": 6.442}, "sites": [["Pb", "4a", 0, 0, 0], ["Te", "4b", 0.5, 0.5, 0.5]], "relaxed_in": "PBEsol", "starting_structure": "a measured one from the Crystallography Open Database"}, "notes_on_the_results": {"notes": ["Sound, from the elastic constants by the DFT code's PBEsol: in a polycrystal 3.13 km/s lengthwise and 1.81 in shear, from a bulk modulus of 44.9 GPa, a shear modulus of 27.3 GPa and a density of 8.32 g/cm³. Its acoustic impedance is 26.0 MRayl.", "The three waves' speeds in km/s are 3.89, 1.34 and 1.34 along a. Over all directions they range from 1.34 to 3.89.", "Debye temperature: 175 K, from a mean speed of 1.90 km/s, which is over the single crystal's directions and weights the slowest waves most.", "Cahill's model gives 0.35 W/(m K) at 300 K for the conductivity that its lattice would have as a glass, which is roughly the least that it could have.", "Slack's formula gives 8.9 W/(m K) at 300 K, for 2 atoms in the primitive cell and a Grüneisen parameter of 1.49, which is only guessed from Poisson's ratio, 0.25. No scattering of phonons was calculated."]}, "run_times": {"this_calculation": ["PBEsol relaxation in a fixed cell for the elastic constants, 2 runs (2 atoms, 9×9×9 k-mesh, 1 step): 3 to 12 s each on 4 vCPUs (Intel Xeon)."]}}